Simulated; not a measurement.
{"formula": "FeRh5Al6", "space_group": "Immm", "property": "altermagnetism and spin splitting", "method": {"name": "r²SCAN", "program": "dft", "known_error": "Its classing of a given order agreed with a second analysis for all 137 antiferromagnets in our tests, so it is as sure as the calculated order and structure."}, "notes": ["The remaining notes are on the crystal's structure and ground state.", "r²SCAN puts the magnetic metals Cr, Fe and Co too low in energy beside many of their compounds, so one that has been made can seem unstable, most of all where that element is among its competing phases.", "r²SCAN can give a metal moments that are too large, or that the real one lacks, and can choose the wrong order."], "structure": {"cell": {"a": 4.179, "b": 5.914, "c": 12.537}, "sites": [["Fe", "2a", 0, 0, 0], ["Rh", "2d", 0.5, 0, 0.5], ["Rh", "4i", 0, 0, 0.3335], ["Rh", "4j", 0.5, 0, 0.1683], ["Al", "4h", 0, 0.2591, 0.5], ["Al", "8l", 0, 0.2451, 0.1629]], "relaxed_in": "r²SCAN", "starting_structure": "a calculated one from the Alexandria database"}, "values": {"is_altermagnet": false, "largest_spin_moment_within_a_sphere_μB": 0.51}, "ground_state": {"method": "r²SCAN", "program": "dft", "energy_above_hull_meV_per_atom": 2, "magnetic_order": "antiferromagnetic"}, "notes_on_the_results": {"notes": ["In the calculated order, spins are opposed in all of the Fe–Fe pairs at 4.18 Å and in all at 5.91 Å. The real crystal's pattern can be another.", "It isn't an altermagnet, since a translation takes one spin's atoms to the other's, which makes the two spins' bands the same at every k-point. None of the orders that were searched is one."]}}